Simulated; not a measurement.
{"formula": "LaGeBO5", "space_group": "P3_1", "property": "point defect", "of": {"defect": "Ge vacancy"}, "method": {"name": "r²SCAN supercell at one k-point, searched from several starting structures in PBEsol, corrected for its size, and set against HSE06's band edges", "program": "VASP 6.6.1, with our DFT code for the band edges and the permittivity, and pydefect 0.10.1 for the correction"}, "notes": ["Charges from +2 to −4 were calculated, in a supercell of 72 atoms whose images lie 9.8 Å apart. There, at one mean-value k-point, away from Γ, VASP relaxed 62 defect structures with PBEsol, and then, with r²SCAN, the best at each charge that the defect held. A relaxation stops, often at its first step in the second functional, once it is predicted to gain under 4 meV more in the first or 8 meV in the second, and that gain is counted. One that runs out of steps may have up to 50 meV left. The size correction (after Kumagai and Oba) uses a static permittivity of 11.3 to 11.8 by axis.", "The remaining notes are on the crystal's structure and ground state.", "The gap in r²SCAN is typically 20 to 30% too narrow, by our tests."], "caution": "Some of these results are doubtful; see the notes after them.", "structure": {"cell": {"a": 7.016, "c": 6.866}, "sites": [["La", "3a", 0.0017, 0.412, 0], ["Ge", "3a", 0.4207, 0.006, 0.167], ["B", "3a", 0.0144, 0.8992, 0.9736], ["O", "3a", 0.0137, 0.0571, 0.11], ["O", "3a", 0.1394, 0.6126, 0.6728], ["O", "3a", 0.1549, 0.3479, 0.3452], ["O", "3a", 0.3266, 0.1419, 0.3257], ["O", "3a", 0.5478, 0.3897, 0.6564]], "relaxed_in": "r²SCAN", "starting_structure": "a measured one from the Crystallography Open Database"}, "values": {"host_band_gap_eV": 6.09, "stable_charges": [2, 1, 0, -1, -2, -4], "transition_levels": [{"charges": "+2/+1", "above_valence_band_eV": 1.36, "below_conduction_band_eV": 4.73}, {"charges": "+1/0", "above_valence_band_eV": 1.94, "below_conduction_band_eV": 4.16}, {"charges": "0/-1", "above_valence_band_eV": 2.29, "below_conduction_band_eV": 3.8}, {"charges": "-1/-2", "above_valence_band_eV": 2.31, "below_conduction_band_eV": 3.78}, {"charges": "-2/-4", "above_valence_band_eV": 2.55, "below_conduction_band_eV": 3.54}], "formation_energy_with_fermi_level_at_valence_band_top_eV": {"+2": 1.95, "+1": 3.32, "0": 5.25, "-1": 7.54, "-2": 9.85, "-3": 12.66, "-4": 14.95}, "formation_energy_with_fermi_level_in_mid_gap_eV": 2.77, "growth_for_these_energies": {"favours_the_defect": "most", "chemical_potentials_from_elements_at_0_K_eV": {"Ge": -3.3}, "in_equilibrium_with": ["O₂ gas at 1000 K and 1 bar", "solid LaBO₃ from the Materials Project"]}, "opposite_growth": {"chemical_potentials_from_elements_at_0_K_eV": {"Ge": 0.0}, "in_equilibrium_with": ["elemental Ge"], "adds_to_formation_energy_eV": 3.3}, "unpaired_electrons": {"+2": 0, "+1": 1, "0": 0, "-1": 1, "-2": 0, "-4": 0}, "capture_of_a_carrier": {"charge_before": -2, "captures": "electron", "zero_phonon_line_eV": 3.28, "relaxation_energy_eV": 3.79, "mean_phonon_energy_meV": 44, "huang_rhys_factor": 86.2, "classical_barrier_to_nonradiative_capture_eV": 0.02, "emission_peak_if_radiative_eV": null, "emission_width_at_300_K_eV": null}}, "ground_state": {"method": "r²SCAN", "program": "our DFT code", "energy_above_hull_meV_per_atom": 0, "magnetic_order": "none"}, "notes_on_the_results": {"notes": ["Aligned by the mean electrostatic potential, HSE06's valence-band top lies 0.84 eV below r²SCAN's, and its conduction-band bottom 0.37 eV above r²SCAN's, whose gap is 4.88 eV with the supercell's settings. Unless it is said below, a deep level stays put while those edges move, so its depth changes by that edge's shift.", "The level (−2/−4) takes more than one electron at once (negative U), and there the charge −3 lies 0.26 eV higher.", "At a charge of −4, one O atom nearby moves 1.2 Å away from the site, and then has 1 Ge at 1.90 Å and 2 La at 2.35 Å, while 2 other O atoms move 1.0 to 1.1 Å. At a charge of −2, one O atom nearby moves 1.2 Å away from the site, and then has 1 Ge at 1.90 Å and 2 La at 2.30 to 2.37 Å, while 4 other O atoms move 0.6 to 1.1 Å, and two O have formed a bond of 1.48 Å. At a charge of −1, with one unpaired electron and 77% of the atoms' spin on two O, one O atom nearby moves 1.4 Å, and then has 1 O at 1.37 Å, while one other O atom moves 1.0 Å away from the site. At a charge of 0, one O atom nearby moves 1.8 Å, into the empty site, and then has 2 O at 1.45 Å, while one other O atom moves 1.0 Å away from the site. At a charge of +1, with one unpaired electron and 85% of the atoms' spin on three O, one O atom nearby moves 2.9 Å, into the empty site, and then has 1 O at 1.32 Å, and 3 atoms have between them formed 2 O–O bonds of 1.32 to 1.48 Å.", "At a charge of −2 the defect can capture an electron from the conduction-band bottom, which frees 3.28 eV. The atoms then move, by 6.2 amu^½ Å in mass-weighted distance, and give 3.79 eV to phonons, which is more than that, so it gives off no light. Of that relaxation, 0.33 eV is the correction for the cell's size, mostly for the ions' polarisation beyond it. The motion and its forces are only those within the cell. By the forces that set off that motion, the phonons' mean energy is 44 meV, and so the Huang–Rhys factor is 86. The two states' parabolas cross 0.02 eV up, which is the classical barrier to capture without light. Any error in HSE06's gap passes into these energies. This capture is at the level (−2/−3), 2.81 eV above the valence-band top and 3.28 eV below the conduction-band bottom. That isn't among the levels above, since the state at a charge of −3 misses being stable by 0.26 eV where it comes nearest. In that state, with one unpaired electron and 63% of the atoms' spin on one O, one O atom nearby moves 1.2 Å away from the site, and then has 1 Ge at 1.91 Å and 2 La at 2.33 to 2.37 Å, while 2 other O atoms move 0.8 to 1.1 Å. Stiff modes rule the phonons' mean energy, so the Huang–Rhys factor is a lower bound. The electron is taken from its band's edge, though by this method it first traps itself in this crystal, by 1.29 eV, which would lower the zero-phonon line by as much. In our tests in GaN, this method's emission peaks were 0.15 to 0.9 eV too low.", "At a charge of −2 at least one starting structure didn't settle, or rearranged the whole cell, and is left out. At a charge of −2 or above, the vacancy's holes can bond the anions around it in many ways. So further starting structures brought those anions together, or moved one towards the empty site. The most promising new structures, if any, were also relaxed in r²SCAN, and count where it finds them clearly lower. A still lower one isn't ruled out. Much of the conduction-band bottom lies on La, whose 4f levels r²SCAN misplaces, so the defect's levels are less sure than usual.", "O₂ is taken as no richer than at 1000 K and 1 bar, and all else is at 0 K. With the Fermi level less than 2.35 eV below the conduction-band bottom its energy is below zero, so it would form until it had pushed the Fermi level back.", "The size correction reaches 2.8 eV, so the energy at a charge of −3 and −4 is less sure. The charge −1 is stable by only 0.01 eV, which is within this method's error, so it may not be stable at all. Its structure at a charge of +2 isn't described here, and may differ by bonds that are broken or made. Only the nearest neighbours are listed, so longer bonds may be left out. HSE06 often makes so wide a gap too narrow, by a few tenths of an eV or, in the widest, by over 2 eV, so levels may lie further from one edge or both than is given, and one just inside the true gap may be missed. The edges' error also passes into the formation energies of charged states, and of those with a shallow or localised carrier."], "on_the_method": {"known_error": "This sort of defect wasn't checked systematically, but donors' levels deeper than 0.1 eV were 0.4 eV from measured ones on average, and anion vacancies' 0.6 eV; formation energies were 0.5 eV off for Schottky and Frenkel pairs, nearly all in halides, and a like calculation of neutral oxygen vacancies was 0.8 eV off."}}, "run_times": {"this_property": ["Our DFT code, r²SCAN single point (24 atoms, 4×4×4 k-mesh): 19 s on 4 vCPUs (Intel Xeon 6975P-C).", "Our DFT code, HSE06 single point with band energies (24 atoms, 18 k-points, bands at 2 k-points): 72 s on 16 vCPUs (AMD EPYC).", "Our DFT code, r²SCAN single point with band energies (24 atoms, 80 k-points, bands at 4 k-points): 22 s on 4 vCPUs (AMD EPYC).", "Our DFT code, r²SCAN DFPT Γ-point phonons, permittivity and Born charges with their ground state (24 atoms, 4×4×4 k-mesh, further k-points of its own for the field's response): 65 s on 16 vCPUs (AMD EPYC).", "pydefect, finite-size charge corrections, 61 runs: 2 to 3 s each on 4 vCPUs, summing to 2.2 min.", "Its runs, timed or not, include those on the perfect crystal, and any on an element, but not those behind its hull of competing phases."]}}